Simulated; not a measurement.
{"property": "migration barrier of a dopant or an impurity", "host": "HfZrO4", "host_structure": "ordered ferroelectric", "guest": "Fe", "defect": "interstitial Fe", "charge": 3, "unpaired_electrons": 1, "choice_of_charge": "A rough first look in r²SCAN tried the charges +3, +2, +1 and 0. This one was taken as the lowest of those over part of the gap. It needn't be the stable one at a given Fermi level.", "definition": "The highest point of the lowest path that was found on which the guest can travel without end in at least one direction, counted from the defect's lowest form (a form is a relaxed local minimum), at a fixed charge and spin. As for diffusion in equilibrium, the path needn't pass through that form, though a guest that starts there has to get out of it first. The guest may take a host atom's site while that atom stays beside it (within 3.3 Å for the lowest form, unless the path has a lower one, and about 4.7 Å on the way, or 0.3 Å more in the larger cell). It leaves out the energy to form the defect, and any trapping at others.", "method": "Plane-wave PAW DFT in our DFT code, on the host's r²SCAN lattice, with the supercell fixed and all atoms free. Forms were relaxed from many starts and joined by climbing-image elastic bands, in r²SCAN at 420 eV, in 96 sites with one mean-value k-point. The search then went on from its low forms and hops in 240 sites with the Γ point. In all it took 440 relaxations and 327 bands in r²SCAN. r²SCAN's barrier is from single points on the deciding structures, at 520 eV with one mean-value k-point. HSE06's adds to each of those the change from r²SCAN to HSE06 in the 96-site cell, where both relaxed the forms and the bands. HSE06 had no search of its own. The number of unpaired electrons was held, and a path on which it changes could be lower. A charged cell has a uniform background, and no correction, which would nearly cancel in a barrier. There is no zero-point, thermal, spin–orbit or added dispersion term.", "known_errors": "Against measured barriers of interstitials, r²SCAN missed 13 in covalent semiconductors, mostly silicon, by 0.11 eV on average (at worst 0.75 too low); 5 of H, Li and He in TiO₂, SnO₂ and In₂O₃ by 0.42 eV on average (at worst 1.15 too low); and 10 loosely measured ones, most in nitrides, by 0.43 eV on average (at worst 1.15 too low). HSE06 did about as well. None was of a halogen or in HfO₂, ZrO₂ or Al₂O₃, and a measured barrier can include trapping or be along a harder direction. The search can miss a lower form or path. A second one, with other random starts and twice the effort, moved 3 of 97 barriers by over 0.1 eV. VASP, on the same structures, came within 0.02 eV of 18 r²SCAN barriers of closed-shell defects in hosts with a gap, on average, and 0.11 at worst.", "doubts": ["Some of these results are doubtful; see the notes after them."], "migration_barrier_eV": {"r2SCAN": 3.12, "HSE06": 3.26}, "r2SCAN_barrier_is_for_travel": "along [1 0 0]", "directions": {"about": "These are r²SCAN's as relaxed, and those by extent count from form A. Directions and planes are in the conventional cell, and stand for their equivalents, which together may span more dimensions than one path does. All but the lowest had a lighter search, and so are upper bounds.", "r2SCAN_barriers_by_extent_of_travel_eV": {"along [1 0 0]": 3.12, "within the (0 1 0) plane": 3.44}}, "path": {"about": "Structures and energies here are r²SCAN's as relaxed, before the final single points, and energies count from form A. A letter stands for all of a form's copies by symmetry, and a hop may be taken either way. Up to five of the lowest forms are listed, with those on the path. Other atoms than those named may lie well off their sites.", "forms": {"A": {"r2SCAN_energy_eV": 0.0, "is": "Fe between the sites. Nearest to the guest are 6 O at 1.83 to 1.98 Å."}, "B": {"r2SCAN_energy_eV": 0.09, "is": "Fe between the sites. Nearest to the guest are 6 O at 1.83 to 1.99 Å."}, "C": {"r2SCAN_energy_eV": 1.9, "is": "Fe between the sites. Nearest to the guest are 6 O at 1.79 to 2.06 Å."}, "D": {"r2SCAN_energy_eV": 1.93, "is": "Fe between the sites. Nearest to the guest are 5 O at 1.83 to 1.98 Å."}, "E": {"r2SCAN_energy_eV": 2.19, "is": "Fe 0.9 Å from a site of Hf, with a displaced Hf atom 2.5 Å from it. Nearest to the guest are 5 O at 1.80 to 2.00 Å."}, "F": {"r2SCAN_energy_eV": 2.68, "is": "Fe between the sites. Nearest to the guest are 5 O at 1.79 to 2.03 Å."}, "G": {"r2SCAN_energy_eV": 2.89, "is": "Fe between the sites. Nearest to the guest are 5 O at 1.79 to 2.06 Å."}}, "hops": [{"hop": 1, "between": ["A", "F"], "largest_moves": "Fe by 1.1 Å and O by 0.9 Å", "r2SCAN_energies_along_it_eV": [0.0, 0.28, 1.19, 2.42, 3.0, 2.73, 2.68]}, {"hop": 2, "between": ["F", "B"], "largest_moves": "Fe by 1.9 Å", "r2SCAN_energies_along_it_eV": [2.68, 2.92, 3.12, 2.91, 2.16, 1.06, 0.41, 0.09], "is_the_highest": true, "its_moments_or_occupations_change_on_the_way": true}, {"hop": 3, "between": ["B", "G"], "largest_moves": "Fe by 1.3 Å and O by 1.1 Å", "r2SCAN_energies_along_it_eV": [0.09, 0.29, 1.05, 2.36, 3.11, 2.89]}, {"hop": 4, "between": ["A", "G"], "largest_moves": "Fe by 1.6 Å", "r2SCAN_energies_along_it_eV": [0.0, 0.3, 1.93, 3.06, 2.98, 2.89]}], "a_sequence_of_hops_that_repeats": [1, 2, 3, 4], "at_the_highest_saddle": "Nearest to the guest are 4 O at 1.78 to 1.87 Å.", "in_HSE06": "Its value is from another path than this one, which comes close in r²SCAN."}, "other_spins_with_energies_over_this_lowest_form": [{"unpaired_electrons": 3, "lowest_form_eV": {"r2SCAN_in_the_smaller_cell": 0.32}, "top_of_its_path_eV": {"r2SCAN_in_the_smaller_cell": 2.37}}, {"unpaired_electrons": 5, "lowest_form_eV": {"r2SCAN": 0.37, "HSE06": -0.05}, "top_of_its_path_eV": {"r2SCAN": 2.23, "HSE06": 2.06}}], "r2SCAN_as_relaxed_by_sites_in_the_supercell_eV": {"96": 2.93, "240": 3.12, "96, for the larger cell's form and saddle": 3.15}, "structures": {"about": "The cells are the host's r²SCAN ones. The atoms are those within 4.5 Å of the guest, in Å from it, as r²SCAN relaxed them. The saddle needn't lie beside the lowest form.", "space_group": "Pc (7)", "conventional_cell_ang": [[5.079, 0.0, 0.0], [0.0, 5.051, 0.0], [-0.016, 0.0, 5.266]], "supercell_ang": [[10.173, -10.103, -5.266], [-10.173, -10.103, 5.266], [-5.046, -10.103, -10.531]], "lowest_form": ["Fe 0.00 0.00 0.00", "O -0.98 0.85 -1.29", "O 0.99 -1.20 1.09", "O -1.41 -1.17 0.51", "O 1.36 1.33 0.05", "O -0.85 1.29 1.24", "O 0.84 -1.19 -1.35", "Hf -0.22 -0.26 2.53", "Zr 2.59 -0.13 -0.73", "Hf -0.28 2.67 -0.44", "Hf -0.23 -2.76 -0.41", "O -1.51 -1.58 -2.06", "Zr -2.89 -0.28 -0.79", "Hf -0.19 -0.24 -3.08", "O 1.66 0.76 -2.56", "O 1.55 0.80 2.84", "O -3.50 1.44 0.12", "O 3.59 -1.31 0.63", "Zr 2.28 2.46 1.94", "O 1.56 -3.57 0.13", "O -0.97 -3.60 1.33", "O -1.52 -1.65 3.32", "Zr 2.31 -2.63 1.94", "O 1.01 3.78 0.84", "O 1.04 3.47 -1.78", "O 1.04 -1.59 3.62", "Zr -2.82 2.42 1.91", "O -1.53 3.82 0.69", "O -1.03 0.81 4.04", "O -1.50 3.46 -2.00", "O -0.95 1.44 -3.90", "O -4.02 -1.24 0.84", "Zr -2.80 -2.65 1.91", "O 3.93 1.31 1.19", "O 3.52 -1.57 -2.03", "O -3.51 0.73 -2.53", "O -3.49 0.72 2.75"], "highest_saddle": ["Fe 0.00 0.00 0.00", "O 0.87 -1.22 0.96", "O 0.76 -0.30 -1.59", "O -0.14 1.77 -0.15", "O -1.55 -0.95 -0.45", "Zr -1.61 0.88 -1.62", "Hf 1.56 0.65 1.99", "O -1.78 -0.27 2.05", "Hf 1.41 -2.24 -0.99", "Zr -1.26 -2.15 1.42", "O 2.45 1.61 0.33", "O -2.60 1.66 0.17", "O -0.09 1.94 -2.66", "O 0.10 2.03 2.68", "O 3.19 -1.12 -0.46", "O 0.03 -3.43 0.12", "Hf 1.32 3.08 -1.00", "Zr -1.27 3.04 1.31", "O 0.63 -0.37 3.48", "O -2.01 -0.28 -3.19", "O 0.07 -2.99 -2.54", "Hf 1.31 0.71 -3.67", "O 2.50 2.03 -2.36", "O 3.31 -0.34 2.27", "Zr 3.79 0.63 -1.31", "O 0.03 -3.05 2.76", "O 0.56 4.01 0.75", "Hf -3.78 0.68 1.63", "Zr -1.22 0.67 3.95", "O -2.54 -3.32 0.24", "O -2.50 2.01 2.86", "O -2.70 2.25 -2.55", "O 2.58 -3.49 0.25", "O 3.07 -0.35 -3.08", "Hf -3.84 -2.07 -1.01"]}, "notes_on_the_results": {"doubts": ["If the spin changes on the way, to 3 unpaired electrons, the barrier in r²SCAN in the smaller cell could be as low as 2.37 eV. The crossing between the spins wasn't calculated.", "If the spin changes on the way, to 5 unpaired electrons, the barrier in r²SCAN could be as low as 2.23 eV. The crossing between the spins wasn't calculated.", "If the spin changes on the way, to 5 unpaired electrons, the barrier in HSE06 could be as low as 2.06 eV. The crossing between the spins wasn't calculated."]}, "warnings_in_any_run_including_those_set_aside": {"cutoff_below_recommended": "The cutoff of 420 eV is below the recommended 500 eV.", "changed_orbitals": "An atom's p, d or f electrons moved to other orbitals or atoms between two SCF runs.", "changed_spin": "The magnetic moment of an atom or the cell changed by 0.8 Bohr magnetons between two SCF runs.", "lost_moment": "An atom or the cell lost its initial magnetic moment.", "neb_electronic_states": "The barrier may be based on energies from two different electronic states.", "barrier_in_doubt": "The path is highest at an end point, so it has no barrier, to the accuracy of force_tolerance.", "neb_end_point": "The last end point has a residual force of 0.228 eV/Å, so the barrier from this end point is underestimated."}, "run_times": ["a first look at one charge, with several r²SCAN relaxations side by side, in our DFT code (97 atoms): 977 s on 16 vCPUs (AMD EPYC).", "a stretch of the search, which is many r²SCAN relaxations and elastic bands, in our DFT code, 31 runs (97 to 241 atoms): 354 to 19,423 s each on 16 vCPUs (AMD EPYC, Intel Xeon).", "r²SCAN single point, in our DFT code, 10 runs (97 atoms): 26 to 55 s each on 16 vCPUs (AMD EPYC).", "r²SCAN single point, at the higher cutoff and on the finer mesh, in our DFT code, 10 runs (241 atoms): 179 to 686 s each on 16 vCPUs (AMD EPYC, Intel Xeon).", "relaxations in r²SCAN and then in HSE06, in our DFT code, 4 runs (97 atoms): 227 to 1,321 s each on 16 vCPUs (AMD EPYC, Intel Xeon).", "elastic bands in r²SCAN and then in HSE06, with their ends' relaxations, in our DFT code, 6 runs (97 atoms): 1,898 to 3,531 s each on 16 vCPUs (AMD EPYC).", "elastic bands in r²SCAN and then in HSE06, with their ends' relaxations, in our DFT code (97 atoms): 1,952 s on 32 vCPUs (AMD EPYC).", "HSE06 single point, in our DFT code, 2 runs (97 atoms): 158 to 229 s each on 16 vCPUs (AMD EPYC)."]}